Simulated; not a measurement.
{"formula": "C14H26N2O8", "space_group": "C2", "property": "orbital make-up of the electronic states", "method": {"name": "r²SCAN+rVV10, with Löwdin's projections of the states", "program": "our DFT code", "known_error": "In our tests on 61 crystals, our DFT code and VASP agreed within 0.05 eV on a centre and 1 point on a share nine times in ten, but another choice of orbitals often changes a share by 10 to 60% of itself, and typically moves a centre by 0.1 eV, or by 0.3 for an early metal's d and 0.7 for a metal's p."}, "notes": ["Our DFT code projects the states on free atoms' orbitals, made orthogonal by Löwdin's method, and our own script averages over energy, so counts and shares are approximate.", "A shell's centre is the mean energy of the middle 80% of its filled states, over all its element's atoms, and its marks are the means around their 10% and 90% points. Its count includes its share of the bonds, so a formally empty shell has one too.", "What a shell has below the lowest energy that is counted, as in the 2s bands of N, O and F, is left out, so its count can be short.", "Energies are from the valence-band top, and states are counted down to −12 eV. A shell may have gaps between its marks, so its centre is a mean and needn't be a level. Weight in a distant band can pull a mark far out, and the centre too.", "The shares of the highest filled and the lowest empty state are means over any states that are degenerate with them. Those within 0.3 eV can differ, since a flatter band nearby can outweigh that state.", "The rest of the states lies in shells that aren't named, such as most elements' outer s, or in no orbital, as between the atoms.", "The remaining notes are on the crystal's structure and ground state.", "In a crystal of molecules, the gap in r²SCAN+rVV10 was typically 35 to 45% narrower than by G₀W₀ in our tests."], "values": {"filled_shells": {"C 2p": {"electrons_per_atom": 2.7, "centre_eV": -4.16, "lower_mark_eV": -8.3, "upper_mark_eV": -1.4}, "H 1s": {"electrons_per_atom": 0.6, "centre_eV": -4.94, "lower_mark_eV": -10.0, "upper_mark_eV": -1.8}, "O 2p": {"electrons_per_atom": 4.7, "centre_eV": -2.9, "lower_mark_eV": -7.3, "upper_mark_eV": -0.2}, "N 2p": {"electrons_per_atom": 3.9, "centre_eV": -6.57, "lower_mark_eV": -8.3, "upper_mark_eV": -3.4}}, "shares_within_0.3_eV_of_the_valence_band_top_percent": {"O 2p": 79, "C 2p": 12, "N 2p": 3, "H 1s": 2, "the rest": 3}, "shares_within_0.3_eV_of_the_conduction_band_bottom_percent": {"C 2p": 69, "O 2p": 27, "H 1s": 1, "the rest": 3}, "shares_of_the_highest_filled_state_percent": {"O 2p": 75, "C 2p": 14, "N 2p": 6, "H 1s": 1, "the rest": 3}, "shares_of_the_lowest_empty_state_percent": {"C 2p": 68, "O 2p": 28, "H 1s": 1, "the rest": 4}}, "structure": {"cell": {"a": 22.332, "b": 7.022, "c": 5.219, "beta": 90.4}, "sites": [["C", "4c", 0.0086, 0, 0.1227], ["C", "4c", 0.0726, 0.4644, 0.8535], ["C", "4c", 0.072, 0.0198, 0.2002], ["C", "4c", 0.1373, 0.531, 0.8275], ["C", "4c", 0.1454, 0.6452, 0.5823], ["C", "4c", 0.1818, 0.3641, 0.8514], ["C", "4c", 0.2425, 0.432, 0.9514], ["H", "4c", 0.0238, 1.0084, 0.7236], ["H", "4c", 0.0424, 0.5864, 0.8367], ["H", "4c", 0.0647, 0.3979, 1.0397], ["H", "4c", 0.0603, 0.3624, 0.7038], ["H", "4c", 0.1183, 0.7741, 0.5919], ["H", "4c", 0.1475, 0.624, 0.99], ["H", "4c", 0.1309, 0.5637, 0.4142], ["H", "4c", 0.1554, 0.9667, 0.1099], ["H", "4c", 0.1493, 0.2073, 0.5334], ["H", "4c", 0.1648, 0.2626, 0.9914], ["H", "4c", 0.1916, 0.6894, 0.5535], ["H", "4c", 0.2109, 0.3365, 0.4692], ["H", "4c", 0.2148, 0.1361, 0.6494], ["O", "4c", 0.0844, 0.0958, 0.4068], ["O", "4c", 0.1114, 0.9576, 0.0369], ["O", "4c", 0.2166, 0.9607, 0.2103], ["O", "4c", 0.2464, 0.4579, 0.1886], ["N", "4c", 0.1894, 0.2569, 0.608]], "relaxed_in": "r²SCAN+rVV10", "starting_structure": "a measured one from the Crystallography Open Database"}, "ground_state": {"method": "r²SCAN+rVV10", "program": "our DFT code", "energy_above_hull_meV_per_atom": 109, "magnetic_order": "none"}, "notes_on_the_results": {"notes": ["The remaining notes are on the crystal's structure and ground state.", "Its volume ends 6% smaller than in the measured structure from which it began. The calculation leaves out thermal and zero-point expansion."]}, "run_times": {"this_property": ["Our DFT code, r²SCAN+rVV10 single point with density of states (50 atoms, 80 k-points, 891-point k-mesh for the density of states): 2.4 min on 16 vCPUs (AMD EPYC)."]}}